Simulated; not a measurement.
{"formula": "Ba2PdNbO6", "space_group": "Fm-3m", "property": "a calculation that gave no result", "of": {"calculation": "magnetocrystalline anisotropy", "settings": {"functional": "r2SCAN", "self-consistent": false}}, "method": {"name": "magnetocrystalline anisotropy, for the crystal as relaxed in r²SCAN", "program": "dft"}, "notes": ["The remaining notes are on the crystal's structure and ground state.", "Without a U, r²SCAN can turn an insulating oxide or halide with moments into a metal.", "r²SCAN can give a metal moments that are too large, or that the real one lacks, and can choose the wrong order."], "caution": "The crystal's structure or ground state is in some doubt; see the notes after the results.", "structure": {"cell": {"a": 8.189}, "sites": [["Ba", "8c", 0.25, 0.25, 0.25], ["Pd", "4a", 0, 0, 0], ["Nb", "4b", 0.5, 0.5, 0.5], ["O", "24e", 0.2576, 0, 0]], "relaxed_in": "r²SCAN", "starting_structure": "a calculated one from the Alexandria database"}, "ground_state": {"method": "r²SCAN", "program": "dft", "energy_above_hull_meV_per_atom": 45, "magnetic_order": "antiferromagnetic"}, "notes_on_the_results": {"notes": ["The anisotropy is not settled, since the spins' response to spin–orbit coupling could not be solved.", "The remaining notes are on the crystal's structure and ground state.", "The Pd ions lie on a symmetry axis and, by a rough count from the net moment, may have their d level partly filled, and no run started from a Jahn–Teller distortion that alternates from ion to ion. So r²SCAN could have missed a gap that needs such a distortion, or an order of the orbitals or charges."]}, "run_times": {"this_calculation": ["r²SCAN single point with force-theorem magnetic anisotropy, stopped by an error (20 atoms, 245 k-points, spin-polarised): 34 s on 16 vCPUs (AMD EPYC)."]}}